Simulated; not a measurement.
{"film": "amorphous In–Ga oxide (In:Ga = 3:1)", "defect": "one added H", "series": "Added H atoms in amorphous In–Ga oxide (In:Ga = 3:1), from site to site", "method": "Plane-wave PAW DFT in our DFT code, at the one k-point (¼, ¼, ¼) and at the film's own fixed lattice. r²SCAN found the structures, with the middle of a smooth cutoff at 330 eV in the searches and then at 540 eV. HSE06, DD-PBE0 and HISS are single points at those structures, at 510 eV. DD-PBE0 has 1/ε∞ = 0.255 of exact exchange, by the film's calculated ε∞, and HISS is a double range-separated hybrid. An even number of electrons was relaxed without spin, and then tested for a lower magnetic state in r²SCAN, but in the hybrids only at saddles with a narrow gap. \"HSE06, relaxed\" is no single point, but has each structure converged again in HSE06. At each charge DFT relaxed starting structures about the site, and for a full shell that stayed there a learned potential proposed more. The lowest form at the site was taken, which needn't be the lowest in the cell. Where hops were searched, it then settled, step by step, into any lower minimum that it reaches with its electrons kept, either over less than 0.2 eV or, if that minimum is no hop away, by a way no higher than its lowest hop. Values are for the settled form unless they say otherwise. H was searched throughout one sphere, of radius 3.5 Å about an O, so its forms lie at different places. At +1 it's a hydroxyl. At −1 it was searched as H⁻ on metal, and separately as a hydroxyl beside two electrons that metals trap within 4.2 Å of the H, and a level takes the lower of those in each method unless it says otherwise. That second search mostly began by drawing two metals together as the O between them made way. It had no learned potential, hops or settling, so how fast its form arises is unknown, and charge 0 wasn't started from it. A formation energy has the Fermi level at the conduction edge, counts O from ½O₂ and H from ½H₂ at rest, and has Kumagai and Oba's correction for a charge's images. A level (q/q′) is the Fermi level at which those charges tie. Levels are counted from the same method's conduction edge in the perfect cell, with its atoms at rest, so a negative one is in the gap and a positive one in the band. That edge is at Γ, from a 2×2×2 mesh. Electrons that spread over more than a quarter of the atoms are the band's, and give no value. Atoms' shares and charges, lengths and harmonic wavenumbers are r²SCAN's. A free energy adds the ideal gas and three modes for each atom that comes or goes, and no other change in the film's vibrations or edges. To see whether the glass itself had relaxed, each full shell's form was undone, with any missing O put back in the best of up to 25 holes. A form one hop away wasn't, and may include such a gain. It's the end of one of the lowest few hops, and others may end lower. In, Ga and Zn count as bonded to O within 2.65, 2.35 and 2.5 Å, and to H within 2.45, 2.2 and 2.25. A bond to O is broken or made if it passes that by 0.15 Å on both sides. Coordinates are in Å from the O, the vacant site, the H or the middle of two H.", "film's_making": "The film is modelled by 8 cubic, periodic and stoichiometric cells of 180 atoms, with no surface and no hydrogen of their own. A learned potential cooled each from a melt, at 10 K/ps from 1,900 to 700 K, at no pressure. r²SCAN relaxed the cells to zero pressure, though a cube keeps a shear stress of about 1 GPa, and aged them: it put a vacancy (neutral, and +2) or a proton at each O, or a hydride beside each metal atom, relaxed, undid that and relaxed again, and kept any form that was over 0.04 eV lower with no O–O or metal–metal bond. A wider search can still find lower ones. A sputtered or ALD film isn't made so, and its structure may differ.", "known_errors": "At 34 sites r²SCAN's search was repeated with twice the effort and another seed. Of their 60 forms, 49 kept their energy within 0.05 eV. Seven came out lower, by up to 0.4 eV (about 30% of r²SCAN's gap), and four higher, by up to 0.75. Forms in five compositions were relaxed again in cells eight times as large, in r²SCAN at the lower cutoff and with no new search. Some bare vacancies then gave their electrons to the band, and fell by 0.4 to 1.5 eV (30% of r²SCAN's gap or more), so the small cell can hold forms that a film wouldn't. They were all three neutral ones whose filled level lay within 0.3 eV of the conduction edge, three of 13 from there to 0.7, and seven of nine at +1 within 0.6, but none of 13 deeper forms. With electrons kept at the defect, 39 levels moved by 0.05 eV (root mean square; 4% of that gap), and 81 formation energies by 0.06, but 20 others, in which more than five atoms move over 0.5 Å, by 0.18 (15%). At the same structures, 16 r²SCAN levels differed in VASP by 0.04 eV, and 40 formation energies by 0.07 (root mean squares; 3 and 5% of the gap). From each method's conduction edge, 29 levels lay on average 0.57 eV higher in r²SCAN than in the RPA with G₀W₀'s edge, and 0.40 higher in HSE06 (19 and 14% of G₀W₀'s gap). DD-PBE0's and HISS's differed from the RPA's by 2 and 5% of it (root mean squares), though their gaps are 17% wider. Those tests were made before the hydroxyl was searched at −1. With about twice the starts its energy stayed within 0.05 eV at 17 of 24 sites, fell at six, by up to 0.3 eV (about 25% of r²SCAN's gap), and rose at one, by 0.4. A site then also starts from the whole cell's other minima, which lowered about one in eight, by a median of 0.3 eV and up to 1.2. Others may be missed by as much. In cells eight times as large, 20 forms with two electrons trapped beside one H were relaxed again too. Five of the nine whose filled level lay over r²SCAN's conduction edge or within 0.3 eV of it gave them to the band, but none of 11 deeper ones. With their electrons kept, their levels moved by 0.05 eV (root mean square; 3% of r²SCAN's gap). With the hydroxyl, 13 r²SCAN levels differed in VASP by 0.02 eV (2% of the gap), and 11 lay on average 0.57 eV over the RPA's, HSE06's 0.36 over, DD-PBE0's 0.04 under and HISS's 0.06 over (19, 12, 1 and 2% of G₀W₀'s gap). The correction for images puts its whole charge at the H, which by a model of two point charges lowers its level by about 0.02 eV.", "lab_check": "We found no measured thermodynamic level or formation energy of this defect in an amorphous film, so those and their trends with composition are unchecked. r²SCAN and HSE06 make H a shallow donor in crystalline ZnO, In₂O₃ and β-Ga₂O₃, as H or muonium is observed to be, while DD-PBE0 and HISS put its (+1/−1) level 0.3 eV under β-Ga₂O₃'s conduction edge. In dense amorphous InGaZnO₄ each method makes the lowest H⁺ stabler than the lowest H⁻ up to the conduction edge, in all eight cells, and in HSE06 no neutral atom was stable at any of 58 sites, as measured carriers and muons imply. A hydroxyl beside two trapped electrons, which was searched after that check, is stabler than the cell's lowest H⁺ at the edge in one of them in DD-PBE0 and HISS, and in none in r²SCAN or HSE06. With no bar set, H⁻'s filled level there (at the 50 or so sites where it stood out from the valence band) was on average 27% shallower in HSE06 than a measured state that grows with H but may be OH's, and 3 to 6% deeper in HISS and DD-PBE0. Five of hydrogen's harmonic wavenumbers in crystalline ZnO and In₂O₃ were 5.3% from measured ones in r²SCAN (root mean square, with the stretches' anharmonicity taken out), which just misses our bar of 5%. HSE06's gap of amorphous InGaZnO₄ is 21% under measured ones, and DD-PBE0's and HISS's are 8 to 9% over.", "cell": {"atoms": "In54 Ga18 O108", "side_Å": 13.26, "film's_density_g/cm³": 6.51}, "site": "cell 7, site 99, an O that was chosen at random, apart from its cell's others", "cell's_gap_eV": {"r²SCAN": 1.27, "HSE06": 2.28, "DD-PBE0": 3.02, "HISS": 3.25, "HSE06, relaxed": 2.34}, "calculated_static_permittivity_in_the_correction": 15.0, "charges": [{"charge": "+1", "starting_structures": "55, of which 10 went to another place or bonding", "hydrogen_is": "a hydroxyl", "hydrogen": [{"nearest_O_Å": 0.971, "next_O_Å": 2.57, "between_those_O_Å": 2.85, "nearest_O's_metals": "In at 2.18 Å (6 O), In at 2.20 Å (5 O), In at 2.33 Å (6 O)", "Bader_charge_e": 0.61}], "from_the_chosen_site_Å": 1.21, "film's_change": {"furthest_move": "O by 0.29 Å"}, "atoms_within_3.5_Å_xyz": "H 0.00 0.00 0.00; O 0.25 -0.49 -0.80; O 2.00 -0.76 1.43; O -1.00 2.35 0.31; In 2.31 -1.23 -0.58; In -1.37 -1.74 -1.57; In 0.69 1.03 -2.51; O -0.93 -1.73 2.04; Ga 0.85 -2.02 2.20; O -1.32 0.04 -2.88; O 2.68 0.40 -1.79; O -3.00 -1.38 -0.32; O 0.81 1.35 3.01; O 1.32 2.79 -1.43; In -1.03 2.26 2.43", "H's_wavenumbers_cm⁻¹": [3678, 822, 643], "formation_energy_eV": {"r²SCAN": -1.1, "HSE06": -0.97, "DD-PBE0": -0.66, "HISS": -0.65, "HSE06, relaxed": -0.94}, "of_which_the_images'_correction_in_r²SCAN_eV": 0.1}, {"charge": "0", "searched_without": "any start from the hydroxyl beside trapped electrons, which with one electron may be a form too, and the lowest", "starting_structures": "2, of which 2 gave electrons to the conduction band", "no_form": "r²SCAN found none here, and the hybrids weren't tried."}, {"charge": "−1", "searched_as": "H⁻ on metal", "starting_structures": "45, of which 8 went to another place or bonding and 8 gave electrons to the conduction band", "hydrogen_is": "H on metal", "hydrogen": [{"nearest_O_Å": 2.459, "its_metals": "In at 1.87 Å (4 O), In at 2.03 Å (5 O)", "Bader_charge_e": -0.46}], "from_the_chosen_site_Å": 2.9, "film's_change": {"furthest_move": "In by 0.89 Å", "move_over_0.5_Å": "1 In and 2 O", "bonds_broken": "2 In–O and 2 Ga–O", "bonds_made": "3 In–O"}, "atoms_within_3.5_Å_xyz": "H 0.00 0.00 0.00; In -0.68 -1.67 -0.49; In -0.03 0.52 1.96; O -0.31 -1.82 1.63; O 0.71 -1.28 -2.05; O 0.51 2.30 0.90; O -0.58 1.89 -1.67; Ga 2.28 -0.84 -1.11; O 2.61 0.87 -0.57; O -2.69 -0.79 -0.39; O -1.94 1.26 1.76; O 1.82 -0.27 2.46; O 2.19 -2.15 0.19; In 1.42 2.53 -1.29; In -0.06 0.40 -3.21; In -1.68 2.78 0.36; Ga 1.76 -2.05 2.04", "H's_wavenumbers_cm⁻¹": [1413, 1058, 617], "highest_filled_Kohn–Sham_level_with_over_8%_on_H,_where_near_or_over_the_valence_edge_eV": {"r²SCAN": -0.99, "HSE06": -1.76, "DD-PBE0": -2.49, "HISS": -2.55, "HSE06, relaxed": -1.8}, "formation_energy_eV": {"r²SCAN": 1.81, "HSE06": 1.88, "DD-PBE0": 1.55, "HISS": 1.69, "HSE06, relaxed": 1.84}, "of_which_the_images'_correction_in_r²SCAN_eV": 0.06, "to_add_for_a_free_energy_eV": {"for its H, against 0.05 bar of H₂": {"100 °C": 0.31}}}, {"charge": "−1", "searched_as": "a hydroxyl beside two trapped electrons", "starting_structures": "95, of which 64 gave electrons to the conduction band, 6 went to another place or bonding and 3 trapped their charge elsewhere in the film", "hydrogen_is": "a hydroxyl", "hydrogen": [{"nearest_O_Å": 0.973, "next_O_Å": 2.4, "between_those_O_Å": 3.25, "nearest_O's_metals": "In at 2.16 Å (6 O), In at 2.24 Å (4 O)", "Bader_charge_e": 0.57}], "trapped_electrons": {"of_the_highest_filled_level": "In with 4 O has 21% (and gains 0.55 e), In with 4 O has 18% (and gains 0.50 e)", "closest_of_those_metals": "In–In at 2.88 Å, against 3.36 in the perfect film"}, "from_the_chosen_site_Å": 2.48, "film's_change": {"furthest_move": "O by 1.63 Å", "move_over_0.5_Å": "1 O and 1 In", "bonds_broken": "2 In–O"}, "atoms_within_3.5_Å_xyz": "H 0.00 0.00 0.00; O 0.73 0.59 0.25; O -0.79 -1.63 -1.58; O -2.19 1.16 -0.26; O 0.83 -2.20 0.89; In 1.58 -0.52 1.89; O -0.57 -0.09 2.53; Ga -0.81 2.46 -0.66; O 0.05 1.67 -2.10; In 2.16 1.17 -1.37; In 1.11 -2.33 -1.20; O 1.66 -0.66 -2.39; In -2.26 0.99 1.84; In -0.51 -0.18 -3.09; O -1.08 3.04 1.23", "H's_wavenumbers_cm⁻¹": [3618, 930, 738], "trapped_electrons'_Kohn–Sham_level_eV": {"r²SCAN": -0.33, "HSE06": -0.86, "DD-PBE0": -1.55, "HISS": -1.37, "HSE06, relaxed": -0.99}, "formation_energy_eV": {"r²SCAN": 0.9, "HSE06": 0.64, "DD-PBE0": 0.32, "HISS": 0.32, "HSE06, relaxed": 0.59}, "of_which_the_images'_correction_in_r²SCAN_eV": 0.06, "to_add_for_a_free_energy_eV": {"for its H, against 0.05 bar of H₂": {"100 °C": 0.44}}, "relaxed_at_+1,_in_r²SCAN_at_the_lower_cutoff": {"over_the_form_given_at_+1_eV": 0.36, "film's_furthest_atom_from_its_first_place_Å": 0.32}}], "level_(+1/−1)_from_the_conduction_edge_eV": {"r²SCAN": 1.0, "HSE06": 0.81, "DD-PBE0": 0.49, "HISS": 0.48, "HSE06, relaxed": 0.77}, "that_level_with_each_form_at_−1_eV": {"searched as H⁻ on metal": {"r²SCAN": 1.46, "HSE06": 1.42, "DD-PBE0": 1.1, "HISS": 1.17, "HSE06, relaxed": 1.39}, "searched as a hydroxyl beside two trapped electrons": {"r²SCAN": 1.0, "HSE06": 0.81, "DD-PBE0": 0.49, "HISS": 0.48, "HSE06, relaxed": 0.77}}, "stable_charge_at_the_conduction_edge,_before_any_hop": {"r²SCAN": "+1", "HSE06": "+1", "DD-PBE0": "+1", "HISS": "+1", "HSE06, relaxed": "+1"}, "those_methods_agree_on_it": true, "notes": ["In the first form at −1, the film doesn't go back once the defect is undone, but in r²SCAN stays 0.06 eV over where it began."], "note_on_the_runs": "A run of rough relaxations has up to four, with the time of all and the steps of the longest.", "run_times": ["rough r²SCAN relaxations of a search, in our DFT code, 28 runs (180 to 181 atoms): 37 to 456 s each on 8 vCPUs (AMD EPYC, Intel Xeon).", "relaxations with a learned potential, and not DFT, 2 runs (181 atoms): 7 s each on one shared H100.", "r²SCAN relaxation and single point, in our DFT code, 4 runs (180 to 181 atoms): 197 to 286 s each on 8 vCPUs (AMD EPYC, Intel Xeon).", "single points in HSE06, DD-PBE0, HISS, with the search for lower states, in our DFT code, 3 runs (181 atoms): 42 to 44 s each on one H100.", "HSE06 relaxation and single point, in our DFT code, 3 runs (181 atoms): 24 to 29 s each on one H100.", "r²SCAN force constants by finite differences, in our DFT code, 3 runs (181 atoms): 651 to 712 s each on 8 vCPUs (AMD EPYC, Intel Xeon).", "rough r²SCAN relaxations of a search, in our DFT code, 28 runs (180 to 181 atoms): 167 to 2,534 s each on 4 vCPUs (AMD EPYC, Intel Xeon).", "the molecule H₂ in each method, in our DFT code (2 atoms): 44 s on one H200.", "rough r²SCAN relaxations of a search, in our DFT code (180 atoms): 9 s on one H200.", "r²SCAN relaxation and single point, in our DFT code (180 atoms): 24 s on one H200.", "single points in HSE06, DD-PBE0, HISS, with the search for lower states, in our DFT code (180 atoms): 54 s on one H200.", "HSE06 relaxation and single point, in our DFT code (180 atoms): 24 s on one H200.", "single points in r²SCAN, HSE06, DD-PBE0, HISS, with the search for lower states, in our DFT code (180 atoms): 154 s on one H200.", "single points in HSE06, with the search for lower states, in our DFT code (180 atoms): 47 s on one H200."]}